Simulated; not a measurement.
{"formula": "Ce(AsO4)Br", "space_group": "C2/m", "property": "refractive index and optical absorption", "method": {"name": "r²SCAN by independent particles, moved to HSE06's gap, without excitons, local fields, phonons or spin–orbit coupling", "program": "dft", "known_error": "In our tests on 54 crystals with direct gaps over 1.2 eV, it missed the refractive index measured below the gap by 3% on average, while Abbe numbers were about a quarter too high, and absorption near the edge was often only half the measured."}, "notes": ["The onsets share the error of HSE06's gap. In our three tests on gaps that end in an empty f level, HSE06 without spin–orbit coupling lay 0 to 1.1 eV above the measured optical gap."], "caution": "Some of these results are doubtful; see the notes after them.", "structure": {"cell": {"a": 10.323, "b": 7.041, "c": 6.756, "beta": 105.21}, "sites": [["Ce", "4i", 0.2443, 0, 0.1459], ["As", "4i", 0.3654, 0, 0.7342], ["O", "4i", 0.2901, 0, 0.4833], ["O", "4i", 0.4681, 0, 0.2217], ["O", "8j", 0.1908, 0.3169, 0.1447], ["Br", "4i", 0.0183, 0, 0.7585]], "relaxed_in": "r²SCAN", "starting_structure": "a calculated one from the Alexandria database"}, "values": {"refractive_index_at_long_wavelengths": 2.3, "electronic_permittivity": 5.27, "refractive_index_at_589_nm": 2.42, "refractive_index_at_589_nm_by_polarisation": {"perpendicular to the ab plane": 2.38, "along b": 2.24, "along a": 2.72}, "birefringence_at_long_wavelengths": 0.454, "birefringence_at_589_nm": 0.475, "abbe_number": null, "onset_of_direct_absorption_at_1_per_μm_eV": 1.63, "onset_above_band_gap_eV": 0.14, "onset_of_direct_absorption_at_10_per_μm_eV": 1.79, "direct_absorption_at_589_nm_per_μm": 15, "efficiency_of_an_ideal_solar_cell_0.5_μm_thick_by_direct_absorption_percent": 28.9}, "ground_state": {"method": "r²SCAN", "program": "dft", "energy_above_hull_meV_per_atom": 0, "magnetic_order": "none"}, "notes_on_the_results": {"notes": ["Every transition is moved up by 0.87 eV, which makes the least direct gap 1.50 eV, as in HSE06. That is also its band gap.", "The transition across r²SCAN's least direct gap, at Γ, is forbidden or nearly so: its Kane energy 2|p|²/m is under 0.01 eV. No transition at that point up to 3.0 eV higher has a mean Kane energy of 1 eV.", "Some polarisation reaches 1 per μm at 1.54 eV, and at 1.68 eV all of them do, a spread of 0.14 eV. The first polarisation lies along b and the last along b, 0° apart. In between, the strongest absorption falls back to 0.94 per μm, at 1.62 eV.", "Up to 9 eV, the mean ε₂, smoothed by 0.1 eV, has peaks of 3.9 at 1.9 eV and 2.9 at 3.8 eV.", "Light of 589 nm lies above the direct gap, so the index there is the real part of a complex one, which we haven't tested and which can change fast with the wavelength. The mean index doesn't rise from 656 nm to 486, where it is 2.86 and 2.21, so it has no Abbe number.", "Sunlight (AM1.5G) offers 29.1 mA/cm² above the band gap of 1.50 eV, of which a film 500 nm thick on a mirror, with no reflection at its front, absorbs 26.2. With only the radiative loss of a perfect absorber with that gap, a film's efficiency would be 28.9%. That is as uncertain as the absorption near the edge.", "The shift exceeds the gap that it corrects, so the strength of the absorption near the edge is uncertain. Local fields, which are strong in a molecule or a molecular ion, would lower the index most along its bonds, and can halve the birefringence. r²SCAN misplaces the f levels of Ce, so the transitions from or to them are unreliable.", "Spin–orbit coupling, which is left out, narrows the least direct gap by 0.10 eV, and may move the onsets by as much.", "The remaining notes are on the crystal's structure and ground state.", "At its size, the gap in r²SCAN is typically 20 to 40% too narrow, by our tests, and can be under half the real one."]}, "run_times": {"this_property": ["HSE06 single point with band energies (14 atoms, 75 k-points, bands at 8 k-points): 4.7 min on 16 vCPUs (Intel Xeon).", "r²SCAN single point with independent-particle optics (14 atoms, 144 k-points, 36-point k-mesh for the optics, 131 bands, k·p interpolation between the k-points): 2.4 min on 4 vCPUs (Intel Xeon).", "r²SCAN single point with independent-particle optics (14 atoms, 144 k-points, 1 k-point for the optics, 44 empty bands): 64 s on 4 vCPUs (Intel Xeon).", "Together these used 90 vCPU-minutes."]}}